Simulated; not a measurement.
{"formula": "ScCoAl", "space_group": "P-62m", "property": "altermagnetism and spin splitting", "method": {"name": "r²SCAN", "program": "dft", "known_error": "Its classing of a given order agreed with a second analysis for all 137 antiferromagnets in our tests, and r²SCAN overstated the largest splitting by 40% in the one metal that we set against photoemission (Yang et al., arXiv:2405.12575)."}, "notes": ["The remaining notes are on the crystal's structure and ground state.", "r²SCAN puts the magnetic metals Cr, Fe and Co too low in energy beside many of their compounds, so one that has been made can seem unstable, most of all where that element is among its competing phases.", "r²SCAN can give a metal moments that are too large, or that the real one lacks, and can choose the wrong order."], "caution": "Some of these results are doubtful; see the notes after them.", "values": {"is_altermagnet": true, "largest_spin_moment_within_a_sphere_μB": 1.01, "wave_type": "i", "mean_splitting_in_the_top_1_eV_of_filled_states_eV": 0.011, "mean_splitting_in_the_bottom_1_eV_of_empty_states_eV": 0.007, "largest_splitting_in_those_filled_states_eV": 0.088, "largest_spin_polarisation_of_a_current_percent": 0, "is_clearly_below_other_sorts_of_order": false, "best_other_order_less_best_altermagnet_meV_per_magnetic_atom": null}, "structure": {"cell": {"a": 6.806, "c": 3.504}, "sites": [["Sc", "3f", 0.409, 0, 0], ["Co", "1a", 0, 0, 0], ["Co", "2d", "1/3", "2/3", 0.5], ["Al", "3g", 0.7526, 0, 0.5]], "relaxed_in": "r²SCAN", "starting_structure": "a calculated one from the Open Quantum Materials Database"}, "ground_state": {"method": "r²SCAN", "program": "dft", "energy_above_hull_meV_per_atom": 70, "magnetic_order": "antiferromagnetic"}, "notes_on_the_results": {"notes": ["Those differ slightly, which adds to the error of any difference between the runs, and can by itself fail a check.", "In the calculated order, spins are parallel out to 3.50 Å, and opposed in all of the Co2–Co2 pairs at 3.93 Å and in all at 5.26 Å. An element's sites are numbered as they come in the structure. The real crystal's pattern can be another.", "It is an altermagnet, of i-wave type. No translation or inversion takes one spin's atoms to the other's, but a twofold rotation does. So the two spins' bands are split, with a sign that changes across six surfaces through Γ. Of the orders that were searched, the best that isn't an altermagnet came out no higher than it. An order that alternates from cell to cell is no altermagnet. For each of the 3 distinct ways to double the cell, the one that is most like this order was also run, with no atom moved from this order's own relaxed structure. The lowest of those, which alternates across the (100) planes, lies within 4 meV per magnetic atom of it, which is too close to rank.", "The splittings leave out spin–orbit coupling, and are between each band and the same band of the other spin at its k-point. A mean splitting is over a mesh of 1,009 k-points that is skewed to keep off the planes where symmetry allows no splitting. The largest splitting found in the top 1 eV of the filled states is 0.088 eV, between −0.51 and −0.42 eV from the Fermi level, at a point near k = (0.3, 0.1, 0). Bands are paired in order of energy, which understates a splitting where they cross. By its symmetry, a current is unpolarised in every direction. Here k is in the reciprocal axes of the conventional cell.", "The remaining notes are on the crystal's structure and ground state.", "Another structure of this formula, one from the Materials Project in space group Amm2, lies 32 meV per atom below the crystal."]}, "run_times": {"this_property": ["r²SCAN single point with band energies (9 atoms, 896 k-points, bands at 504 k-points, spin-polarised): 57 s on 16 vCPUs (Intel Xeon).", "r²SCAN single point (9 atoms, 432 k-points, spin-polarised): 27 s on 4 vCPUs (AMD EPYC).", "r²SCAN single point, 3 runs (18 atoms, spin-polarised): from 36 s (6×6×6 k-mesh) to 58 s (216 k-points) on 16 vCPUs (Intel Xeon), summing to 2.2 min.", "r²SCAN single point, 2 runs (18 atoms, 216 k-points, spin-polarised): 50 s to 1.7 min each on 16 vCPUs.", "Together these used 93 vCPU-minutes."]}}